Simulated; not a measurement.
{"formula": "Y4MgMn3O12", "space_group": "P-1", "property": "electric field gradients and quadrupole couplings", "method": {"name": "r²SCAN+U (U = 1.7 eV on Mn)", "program": "dft", "known_error": "In our tests on 74 crystals, none a known magnet or with a U, 83 quadrupole couplings lay typically 10% from the measured ones, but small ones can be far off, and in four salts with nearly degenerate d orbitals Fe's Mössbauer splittings were mostly 1.6 to 3 times too large."}, "notes": ["The gradients are for atoms at rest. Vzz is the tensor's principal value of largest size. A coupling is the size of eQVzz/h, for the isotope's tabulated quadrupole moment Q (Stone, IAEA, INDC(NDS)-0833, 2021). A site's number counts its element's sites in the structure's order.", "The gradients are those of the magnetic state, whose order, uneven filling of the orbitals or slight distortion can give a site a gradient or an asymmetry that the structure's symmetry forbids. Where it makes a site's atoms differ, the largest is given. An NQR line leaves out the hyperfine field of that order, which would split it.", "The remaining notes are on the crystal's structure and ground state.", "In our tests on oxides, the gap in r²SCAN with a U missed measured ones by 0.5 eV on average, and was about as often too wide as too narrow.", "r²SCAN+U can choose the wrong magnetic order, or give one to a crystal that really has none."], "caution": "Some of these results are doubtful; see the notes after them.", "values": {"sites": {"Y1": {"Vzz_1e21_V_per_m2": -7.66, "asymmetry": 0.31}, "Y2": {"Vzz_1e21_V_per_m2": -6.63, "asymmetry": 0.41}, "Mg": {"Vzz_1e21_V_per_m2": -0.91, "asymmetry": 0.95, "isotope": "25Mg", "quadrupole_coupling_size_MHz": 4.4, "highest_NQR_line_MHz": 1.17}, "Mn1": {"Vzz_1e21_V_per_m2": -2.03, "asymmetry": 0.35, "Vzz_axis": "at 79° to its shortest bond (to O)", "isotope": "55Mn", "quadrupole_coupling_size_MHz": 16.2, "highest_NQR_line_MHz": 4.75}, "Mn2": {"Vzz_1e21_V_per_m2": 1.29, "asymmetry": 0.59, "Vzz_axis": "towards a neighbouring O", "isotope": "55Mn", "quadrupole_coupling_size_MHz": 10.3, "highest_NQR_line_MHz": 2.91}, "Mn3": {"Vzz_1e21_V_per_m2": 1.54, "asymmetry": 0.61, "Vzz_axis": "at 13° to its shortest bond (to O)", "isotope": "55Mn", "quadrupole_coupling_size_MHz": 12.3, "highest_NQR_line_MHz": 3.46}, "O1": {"Vzz_1e21_V_per_m2": 4.28, "asymmetry": 0.09, "isotope": "17O", "quadrupole_coupling_size_MHz": 2.65, "highest_NQR_line_MHz": 0.794}, "O2": {"Vzz_1e21_V_per_m2": 5.85, "asymmetry": 0.43, "isotope": "17O", "quadrupole_coupling_size_MHz": 3.62, "highest_NQR_line_MHz": 1.05}, "O3": {"Vzz_1e21_V_per_m2": 5.82, "asymmetry": 0.46, "isotope": "17O", "quadrupole_coupling_size_MHz": 3.6, "highest_NQR_line_MHz": 1.04}, "O4": {"Vzz_1e21_V_per_m2": 5.72, "asymmetry": 0.19, "isotope": "17O", "quadrupole_coupling_size_MHz": 3.54, "highest_NQR_line_MHz": 1.06}, "O5": {"Vzz_1e21_V_per_m2": 6.27, "asymmetry": 0.49, "isotope": "17O", "quadrupole_coupling_size_MHz": 3.88, "highest_NQR_line_MHz": 1.12}, "O6": {"Vzz_1e21_V_per_m2": 7.46, "asymmetry": 0.11, "isotope": "17O", "quadrupole_coupling_size_MHz": 4.62, "highest_NQR_line_MHz": 1.38}}}, "structure": {"cell": {"a": 5.25, "b": 5.606, "c": 7.553, "alpha": 89.69, "beta": 89.55, "gamma": 89.34}, "sites": [["Y", "2i", 0.0211, 0.5743, 0.7534], ["Y", "2i", 0.4849, 0.0699, 0.7498], ["Mg", "1a", 0, 0, 0], ["Mn", "1b", 0, 0, 0.5], ["Mn", "1e", 0.5, 0.5, 0], ["Mn", "1h", 0.5, 0.5, 0.5], ["O", "2i", 0.1041, 0.0348, 0.2568], ["O", "2i", 0.2071, 0.3199, 0.5574], ["O", "2i", 0.2068, 0.3135, 0.9474], ["O", "2i", 0.3039, 0.8123, 0.5528], ["O", "2i", 0.3176, 0.7907, 0.9418], ["O", "2i", 0.3871, 0.5386, 0.2404]], "relaxed_in": "r²SCAN+U (U = 1.7 eV on Mn)", "starting_structure": "a guess, made by putting other elements into another crystal's structure, and relaxing or resizing it with learned potentials"}, "ground_state": {"method": "r²SCAN+U", "program": "dft", "energy_above_hull_meV_per_atom": 8, "magnetic_order": "ferromagnetic"}, "notes_on_the_results": {"notes": ["By Löwdin's projections, Mn1's d orbitals hold 5.05 electrons, and dxy + dx²−y² − (dxz + dyz)/2 − dz² is −0.33, with z along the axis of Vzz; Mn2's d orbitals hold 4.98 electrons, and dxy + dx²−y² − (dxz + dyz)/2 − dz² is +0.03, with z along the axis of Vzz; Mn3's d orbitals hold 5.06 electrons, and dxy + dx²−y² − (dxz + dyz)/2 − dz² is +0.28, with z along the axis of Vzz. These counts move charge from anions to cations, so they compare only between sites with like neighbours, and to about 0.03 electron. A positive imbalance makes Vzz more positive, but uneven p orbitals, which aren't counted, often outweigh it.", "Where the asymmetry is near 1, Vzz's sign and axis say little.", "The remaining notes are on the crystal's structure and ground state.", "The gap depends on the magnetic order: on the k-points of the final runs in r²SCAN+U, an order with opposed spins at +9.7 meV per Mn has a gap about 0.3 eV wider than the given order's.", "The electrons with a U may settle in several states, and this is the lowest that a search found in this cell."]}, "run_times": {"this_property": ["r²SCAN+U single point with electric field gradients (20 atoms, 192 k-points, spin-polarised): 56 s on 16 vCPUs (AMD EPYC).", "r²SCAN+U single point (20 atoms, 192 k-points, spin-polarised): 75 s on 16 vCPUs (AMD EPYC).", "Together these used 35 vCPU-minutes."]}}